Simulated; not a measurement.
{"formula": "MgV2O6", "space_group": "Pbcn", "property": "point defect", "of": {"defect": "Cl on O's site", "site": ["O", "8d", 0.0986, 0.401, 0.0476]}, "method": {"name": "HSE06 supercell at one k-point, with the atoms held where r²SCAN left them after a search in PBEsol, and corrected for its size", "program": "VASP 6.6.1, with our DFT code for the band gap and the permittivities, and pydefect 0.10.1 for the correction", "known_error": "Twenty donors' levels were 0.13 eV from measured ones on average, but the eight deeper than 0.1 eV were 0.3 off and the worst 1.2."}, "notes": ["Only the nearest neighbours are listed, so longer bonds may be left out.", "In such a compound of V, HSE06's gap may be too wide as well as too narrow, and the levels' depths err with it.", "The remaining notes are on the crystal's structure and ground state.", "A real form can lie above another if it is made at high pressure or temperature. DFT can also misrank two forms, as r²SCAN puts rutile above anatase, and hcp Co above bcc.", "In our tests on thirteen oxides of pentavalent V, the gap in r²SCAN was from 13% narrower than the measured one to 30% wider, and more often wider."], "caution": "Some of these results are doubtful; see the notes after them.", "values": {"host_band_gap_eV": 3.56, "stable_charges": [1, 0], "further_charges_may_be_stable": true, "transition_levels": [{"charges": "+1/0", "above_valence_band_eV": 2.37, "below_conduction_band_eV": 1.2}]}, "structure": {"cell": {"a": 13.548, "b": 5.57, "c": 4.8}, "sites": [["Mg", "4c", 0, 0.1825, 0.25], ["V", "8d", 0.1624, 0.3154, 0.7452], ["O", "8d", 0.0837, 0.1219, 0.6022], ["O", "8d", 0.0986, 0.401, 0.0476], ["O", "8d", 0.2464, 0.3617, 0.4021]], "relaxed_in": "r²SCAN", "starting_structure": "a calculated one from the Materials Project"}, "ground_state": {"method": "r²SCAN", "program": "our DFT code", "energy_above_hull_meV_per_atom": 21, "magnetic_order": "none"}, "notes_on_the_results": {"notes": ["Charges from +1 to −1 were calculated, in a supercell of 144 atoms whose images lie 11.1 Å apart. There, at one mean-value k-point, away from Γ, VASP relaxed ten defect structures with PBEsol, and then, with r²SCAN, the best at each charge that the defect held. A relaxation stops, often at its first step in the second functional, once it is predicted to gain under 4 meV more in the first or 8 meV in the second, and that gain is counted. One that runs out of steps may have up to 50 meV left. The size correction (after Kumagai and Oba) uses a static permittivity of 17 to 29 by axis. Of three sites it is on the one that is lowest at a charge of +1, by 0.08 and 0.15 eV in PBEsol. Its other charges were started only there, and on another site its levels may differ.", "VASP then ran HSE06 on two of the defect's structures and on the perfect cell, with the atoms held. Those are the states that were stable in r²SCAN or might become so, and the hybrid hasn't tested any other charge. The valence-band top is the perfect cell's highest level, moved by r²SCAN's step from its k-point to the true top, and the gap of 3.6 eV is HSE06's by our DFT code.", "As the Fermi level rises through the gap, the defect's charge goes from +1 to 0. (+1/0) lies 2.37 eV above the valence-band top and 1.20 eV below the conduction-band bottom. No negative state was found to be stable in the gap.", "Counting from the valence-band top, the study from r²SCAN's energies, in the same gap, has (+1/0) at 2.63 eV.", "At a charge of +1, it has 1 Mg at 2.29 Å, 2 V at 2.30 to 2.34 Å and 6 O at 2.70 to 2.78 Å, where O had 2 V at 1.75 to 2.03 Å, 1 Mg at 2.05 Å and 5 O at 2.50 to 2.68 Å, and lies 0.3 Å off the site. At a charge of 0, with one unpaired electron and 81% of the atoms' spin on one V, it has 1 Mg at 2.27 Å, 2 V at 2.28 to 2.35 Å and 4 O at 2.75 Å, where O had 2 V at 1.75 to 2.03 Å, 1 Mg at 2.05 Å and 4 O at 2.64 to 2.93 Å, and lies 0.3 Å off the site.", "At a charge of 0, HSE06 leaves a force of 1.1 eV/Å, net of any in the perfect cell, on an atom, so that state might gain up to some tenths of an eV by relaxing.", "At a charge of −1 the extra electrons spread widely from each of the search's usual starting structures that settled in PBEsol, whose conduction band lies too low. So four distorted starting structures were relaxed again at a k-point where that band lies 0.06 eV higher. None gave a settled structure with those electrons localised in the gap. A DX centre isn't ruled out.", "The remaining notes are on the crystal's structure and ground state.", "The crystal lies 21 meV per atom above another structure of this formula, one built by analogy with a form of NiV₂O₆, in space group C2/c.", "Another structure of this formula, a measured one (COD 1522587) in space group C2/m, lies 8 meV per atom below the crystal."]}, "run_times": {"this_property": ["Our DFT code, r²SCAN single point (36 atoms, 24 k-points): 20 s on 4 vCPUs (AMD EPYC).", "Our DFT code, HSE06 single point with band energies (36 atoms, 24 k-points, bands at 2 k-points): 2.7 min on 16 vCPUs (AMD EPYC).", "Our DFT code, r²SCAN single point with band energies (36 atoms, 64 k-points, bands at 4 k-points): 12 s on 16 vCPUs (AMD EPYC).", "Our DFT code, r²SCAN DFPT Γ-point phonons, permittivity and Born charges with their ground state (36 atoms, 40 k-points, further k-points of its own for the field's response): 2.1 min on 16 vCPUs (AMD EPYC).", "pydefect, finite-size charge corrections, 11 runs: 3 s each on 4 vCPUs (AMD EPYC), summing to 33 s.", "Its runs, timed or not, include those on the perfect crystal, and the semilocal search for the defect's structures."]}}